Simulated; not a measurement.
{"material": "HfIrGe", "space_group": "Pnma (62)", "method": "Plane-wave PAW DFT in our DFT code, on a perfect, fully ordered crystal, which may really be disordered, or stable only at another pressure or temperature. The main method, r²SCAN, relaxed it at 0 K within its space group, and searched its primitive cell for a lower electronic or magnetic state. Its Fermi surface is in r²SCAN, PBEsol, LAK (the meta-GGA of Lebeda, Aschebrock and Kümmel), HSE06 and r²SCAN with spin–orbit coupling, all from that structure and any moments, with no further search. Spin–orbit coupling is left out unless it's named. The interpolated bands were cut into sheets at a row of energies, for a thermal mean at 295 K, and Chambers's formula was summed over the electrons' semiclassical orbits on them, without magnetic breakdown. Except in any section on phonons, the scattering isn't calculated. Every state is assumed to have either the same mean free path λ or the same relaxation time, whose size then cancels from the weak-field Hall coefficient.", "definitions": "The Hall tensor R is that of E = (R B) × J, and is negative for electrons. Its mean is a third of its trace. The Hall density is 1/|eR|, from that mean, and counts the carriers only for a single round pocket. ρλ is the resistivity times an equal path, and its mean is that of the mean conductivity. The Hall mobility is the size of the mean R over the mean resistivity, so in an anisotropic metal it mixes directions. It's left out where the anisotropy is extreme, or puts it above the mobility for every choice of axes. The ballistic conductance is per area of the named plane. x lies along a, y in the plane of a and b, and z at right angles to both.", "tests": "Our tests, as shares of a Hall tensor's largest component (or of 0.5e-10 m³/C, if that is more), for assumed scattering: in the main method, finer meshes and sheets moved about 4,000 metals' tensors at 0 K by a median 0.3%, about one in 100 by over 10%, and the worst by 56%. Our own sum over the triangles stands in for the orbits where the usual sheets failed, where ρλ differs over tenfold between directions, or where the tensors at 0 and 295 K lie very far apart. In PBEsol, VASP with BoltzTraP2 repeated 131 cells of up to 8 atoms within a median 2.5% for equal paths and 5% for equal times, though a tenth were over about 20% off, and the worst 73%. The finer settings moved the mean transverse magnetoresistance at 100 T nm by a median 0.3% of itself and up to 20%, where it's over 0.001%. HSE06's k-mesh is twice as coarse as the others', and neither it nor the phonons' meshes were tested.", "lab_check": "Our Hall coefficients missed their lab check, which was fixed beforehand for equal paths. In 15 nonmagnetic compounds at room temperature, two of them silicides and none an aluminide, the main method's differed from the measured ones by a median 59%, with one sign wrong, and 5 of 14 elements' signs were wrong too. For equal times the compounds' differed by 57%, with no sign wrong. With the phonons' own scattering they differed by 39%, with no sign wrong, in the 14 that gave a value. Most of the measurements are of films or were read off figures, and three doubtful ones were left out. Other studies of three of our worst misses, which we looked for only afterwards, differ from those used by up to tenfold and lie nearer to ours, so these figures may overstate our errors up to twofold.", "series": ["Crystals in Pnma with 4 Ge, 4 Ir and 4 X in the primitive cell: Hall coefficients", "Crystals in Pnma with 4 Ge, 4 Hf and 4 X in the primitive cell: Hall coefficients"], "doubts": ["Some of these results are doubtful; see the notes after them."], "with_the_phonons'_scattering": "Its phonons weren't calculated, so its stability is unchecked too.", "Hall_coefficient_at_295_K_for_assumed_scattering_1e-10_m3_C": {"r²SCAN": {"equal_mean_free_paths": {"field along a": -1.55, "field along b": 1.08, "field along c": 0.453, "mean": -0.003}, "equal_relaxation_times": {"field along a": 0.151, "field along b": 1.16, "field along c": 0.449, "mean": 0.585}}, "PBEsol": {"equal_mean_free_paths": {"field along a": -1.42, "field along b": 0.93, "field along c": 0.233, "mean": -0.086}, "equal_relaxation_times": {"field along a": 0.093, "field along b": 1.48, "field along c": 0.442, "mean": 0.673}}, "LAK": {"equal_mean_free_paths": {"field along a": -1.72, "field along b": 1.18, "field along c": 0.791, "mean": 0.083}, "equal_relaxation_times": {"field along a": 0.14, "field along b": 0.755, "field along c": 0.388, "mean": 0.428}}, "HSE06": {"equal_mean_free_paths": {"field along a": -1.52, "field along b": 1.22, "field along c": 0.237, "mean": -0.021}, "equal_relaxation_times": {"field along a": 0.335, "field along b": 0.678, "field along c": -0.082, "mean": 0.31}}, "r²SCAN with spin–orbit coupling": {"equal_mean_free_paths": {"field along a": -1.75, "field along b": 0.749, "field along c": -1.71, "mean": -0.905}, "equal_relaxation_times": {"field along a": 0.804, "field along b": 0.259, "field along c": 0.102, "mean": 0.388}}}, "its_mean_for_equal_paths": {"sign": "The methods disagree on its sign.", "range_across_methods_1e-10_m3_C": 0.988, "as_percent_of_their_mean_size": 450.0, "equal_times_give_the_opposite_sign_in": ["PBEsol", "r²SCAN with spin–orbit coupling"]}, "by_band_in_r²SCAN_for_equal_paths": {"about": "The bands near the Fermi level, upwards in energy, but for those with next to no part. Two that a screw axis sticks together on a face of the zone count as one.", "bands": [{"percent_of_the_conductivity": 47.9, "part_of_the_mean_Hall_coefficient_1e-10_m3_C": 3.37}, {"percent_of_the_conductivity": 52.1, "part_of_the_mean_Hall_coefficient_1e-10_m3_C": -3.38}]}, "magnetoresistance": {"about": "The rise of the resistivity in a field, in % and to no finer than 0.001, for equal paths. It depends only on the field times the path. A mean is over fields and currents along x, y and z. These values have no lab check.", "transverse_mean": {"r²SCAN": {"100 T nm": 1.0, "1000 T nm": 33.0}, "PBEsol": {"100 T nm": 1.0, "1000 T nm": 34.0}, "LAK": {"100 T nm": 1.0, "1000 T nm": 34.0}, "HSE06": {"100 T nm": 0.91, "1000 T nm": 32.0}, "r²SCAN with spin–orbit coupling": {"100 T nm": 1.3, "1000 T nm": 45.0}}, "longitudinal_mean": {"r²SCAN": {"100 T nm": 0.76, "1000 T nm": 20.0}, "PBEsol": {"100 T nm": 0.76, "1000 T nm": 19.0}, "LAK": {"100 T nm": 0.76, "1000 T nm": 20.0}, "HSE06": {"100 T nm": 0.69, "1000 T nm": 19.0}, "r²SCAN with spin–orbit coupling": {"100 T nm": 0.53, "1000 T nm": 13.0}}, "in_r²SCAN_at_100_T_nm": {"field along x": {"current along x": 1.1, "current along y": 1.3, "current along z": 0.83}, "field along y": {"current along x": 1.5, "current along y": 0.84, "current along z": 0.56}, "field along z": {"current along x": 1.2, "current along y": 0.65, "current along z": 0.35}}}, "Fermi_surface": {"r²SCAN": {"rho_lambda_1e-16_ohm_m2": {"along a": 23.0, "along b": 20.2, "along c": 15.0, "mean": 18.8}, "mean_speed_1e5_m_s": 3.07, "ballistic_conductance_1e15_S_m2": {"(001)": 0.438, "(100)": 0.357, "(010)": 0.38, "(110)": 0.366, "(101)": 0.409, "(011)": 0.41, "(111)": 0.385}}, "PBEsol": {"rho_lambda_1e-16_ohm_m2": {"along a": 22.6, "along b": 20.8, "along c": 14.7, "mean": 18.7}, "mean_speed_1e5_m_s": 2.93, "ballistic_conductance_1e15_S_m2": {"(001)": 0.445, "(100)": 0.362, "(010)": 0.372, "(110)": 0.363, "(101)": 0.414, "(011)": 0.409, "(111)": 0.385}}, "LAK": {"rho_lambda_1e-16_ohm_m2": {"along a": 23.2, "along b": 20.3, "along c": 15.5, "mean": 19.2}, "mean_speed_1e5_m_s": 3.07, "ballistic_conductance_1e15_S_m2": {"(001)": 0.426, "(100)": 0.352, "(010)": 0.378, "(110)": 0.362, "(101)": 0.4, "(011)": 0.403, "(111)": 0.379}}, "HSE06": {"rho_lambda_1e-16_ohm_m2": {"along a": 24.3, "along b": 20.3, "along c": 15.5, "mean": 19.4}, "mean_speed_1e5_m_s": 3.52, "ballistic_conductance_1e15_S_m2": {"(001)": 0.423, "(100)": 0.34, "(010)": 0.376, "(110)": 0.358, "(101)": 0.394, "(011)": 0.402, "(111)": 0.376}}, "r²SCAN with spin–orbit coupling": {"rho_lambda_1e-16_ohm_m2": {"along a": 24.9, "along b": 22.3, "along c": 16.7, "mean": 20.7}, "mean_speed_1e5_m_s": 2.87, "ballistic_conductance_1e15_S_m2": {"(001)": 0.392, "(100)": 0.32, "(010)": 0.342, "(110)": 0.331, "(101)": 0.375, "(011)": 0.372, "(111)": 0.353}}}, "at_0_K": {"Hall_coefficient_1e-10_m3_C": {"r²SCAN": {"equal_mean_free_paths": {"field along a": -1.76, "field along b": 1.33, "field along c": 0.412, "mean": -0.005}, "equal_relaxation_times": {"field along a": -0.082, "field along b": 1.22, "field along c": 0.396, "mean": 0.51}}}, "largest_change_of_a_component_with_finer_meshes_and_sheets_in_r²SCAN": {"equal_mean_free_paths": {"1e-10_m3_C": 0.001, "percent_of_the_largest_component": 0.1}, "equal_relaxation_times": {"1e-10_m3_C": 0.009, "percent_of_the_largest_component": 0.7}}}, "copper_calculated_likewise": {"Hall_coefficient_at_295_K_1e-10_m3_C": {"with_the_phonons'_scattering": {"r²SCAN": -0.399, "PBEsol": -0.389, "RPBE": -0.477}, "equal_mean_free_paths": {"r²SCAN": -0.357, "PBEsol": -0.358, "LAK": -0.35, "HSE06": -0.375}, "equal_relaxation_times": {"r²SCAN": -0.452, "PBEsol": -0.453, "LAK": -0.444, "HSE06": -0.472}}, "transverse_magnetoresistance_at_100_T_nm_percent": {"r²SCAN": 0.027, "PBEsol": 0.027, "LAK": 0.027, "HSE06": 0.028}}, "structure_in_r²SCAN": {"conventional_cell": {"lengths_A": [6.5106, 4.0224, 7.5298], "angles_deg": [90.0, 90.0, 90.0]}, "primitive_vectors_A": [[6.5106, 0.0, 0.0], [0.0, 4.0224, 0.0], [0.0, 0.0, 7.5298]], "fractional_sites": [["Hf", 0.0221, 0.25, 0.1859], ["Hf", 0.4779, 0.75, 0.6859], ["Hf", 0.9779, 0.75, 0.8141], ["Hf", 0.5221, 0.25, 0.3141], ["Ir", 0.1541, 0.25, 0.5648], ["Ir", 0.3459, 0.75, 0.0648], ["Ir", 0.8459, 0.75, 0.4352], ["Ir", 0.6541, 0.25, 0.9352], ["Ge", 0.2687, 0.25, 0.8813], ["Ge", 0.2313, 0.75, 0.3813], ["Ge", 0.7313, 0.75, 0.1187], ["Ge", 0.7687, 0.25, 0.6187]]}, "notes_on_the_results": {"doubts": ["In HSE06 the program warned of a possible lower state, with a gap or unpaired spins, though true metals can get that warning too. None was searched for.", "The mean Hall coefficient's sign depends on the scattering: r²SCAN's for equal paths is the opposite of that for equal times, and so may be wrong.", "In r²SCAN its bands' parts of the mean Hall coefficient for equal paths nearly cancel, so unequal scattering could change even its sign."]}, "run_times": ["r²SCAN relaxation of the crystal, with a search for lower electronic states, in our DFT code (12 atoms): 270 s on 32 vCPUs (AMD EPYC).", "r²SCAN Fermi sheets at 295 K, with their orbits in a magnetic field, in our DFT code (12 atoms): 357 s on 16 vCPUs (Intel Xeon).", "r²SCAN Fermi sheets at 0 K, with their orbits in a magnetic field, in our DFT code, 2 runs (12 atoms): 41 to 151 s each on 16 vCPUs (AMD EPYC, Intel Xeon).", "PBEsol Fermi sheets at 295 K, with their orbits in a magnetic field, in our DFT code (12 atoms): 91 s on 16 vCPUs (AMD EPYC).", "LAK Fermi sheets at 295 K, with their orbits in a magnetic field, in our DFT code (12 atoms): 260 s on 16 vCPUs (AMD EPYC 9755).", "HSE06 Fermi sheets at 295 K, with their orbits in a magnetic field, in our DFT code (12 atoms): 325 s on 16 vCPUs (Intel Xeon).", "r²SCAN with spin–orbit coupling Fermi sheets at 295 K, with their orbits in a magnetic field, in our DFT code (12 atoms): 517 s on 16 vCPUs (Intel Xeon)."]}